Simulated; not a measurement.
{"formula": "BaNiRh2", "space_group": "R-3m", "property": "orbital make-up of the electronic states", "method": {"name": "r²SCAN, with Löwdin's projections of the states", "program": "our DFT code", "known_error": "In our tests on 61 crystals, our DFT code and VASP agreed within 0.05 eV on a centre and 1 point on a share nine times in ten, but another choice of orbitals often changes a share by 10 to 60% of itself, and typically moves a centre by 0.1 eV, or by 0.3 for an early metal's d and 0.7 for a metal's p."}, "notes": ["Our DFT code projects the states on free atoms' orbitals, made orthogonal by Löwdin's method, and our own script averages over energy, so counts and shares are approximate.", "A shell's centre is the mean energy of the middle 80% of its filled states, over all its element's atoms, and its marks are the means around their 10% and 90% points. Its count includes its share of the bonds, so a formally empty shell has one too.", "Energies are from the Fermi level, and states are counted down to −12 eV, or −17 for Ba 5p. A shell may have gaps between its marks, so its centre is a mean and needn't be a level. Weight in a distant band can pull a mark far out, and the centre too.", "Densities of states are of both spins, and are converged to about 5%, except beside narrow peaks and in dips. Those at the Fermi level are averaged over about 0.1 eV, so beside a steep edge they take in its tail.", "The rest of the states lies in shells that aren't named, such as most elements' outer s, or in no orbital, as between the atoms. Most metals' empty p shells aren't projected on, so their neighbours' counts and shares take in part of that weight.", "The empty d shell of Ba is projected on for the shares, and not for the counts.", "The d shell of Ba is wide enough to take in part of the neighbours' states, so its weight at the Fermi level can be too high.", "These states are calculated without spin–orbit coupling, which would split Ba 5p.", "The remaining notes are on the crystal's structure and ground state.", "r²SCAN can give a metal moments that are too large, or that the real one lacks, and can choose the wrong order."], "caution": "The crystal's structure or ground state is in some doubt; see the notes after the results.", "structure": {"cell": {"a": 4.328, "c": 16.57}, "sites": [["Ba", "3a", 0, 0, 0], ["Ni", "3b", 0, 0, 0.5], ["Rh", "6c", 0, 0, 0.1808]], "relaxed_in": "r²SCAN", "starting_structure": "a calculated one from the Alexandria database"}, "values": {"filled_shells": {"Ba 5p": {"electrons_per_atom": 6.0, "centre_eV": -13.43, "lower_mark_eV": -13.7, "upper_mark_eV": -13.2}, "Ni 3d": {"electrons_per_atom": 8.8, "centre_eV": -1.78, "lower_mark_eV": -3.7, "upper_mark_eV": -0.5}, "Rh 4d": {"electrons_per_atom": 8.4, "centre_eV": -2.51, "lower_mark_eV": -4.5, "upper_mark_eV": -0.7}}, "states_at_the_fermi_level_per_eV_per_atom": 0.78, "mean_states_per_eV_per_atom_in_ranges_from_the_fermi_level": {"−1.5 to 0 eV": 1.67, "−0.3 to 0 eV": 0.94, "0 to 0.3 eV": 0.65, "0 to 1.5 eV": 0.69}, "shares_at_the_fermi_level_percent": {"Rh 4d": 48, "Ni 3d": 44, "Ba 5d": 2, "the rest": 6}, "states_at_the_fermi_level_per_eV_per_atom_of_its_element": {"Ba 5d": 0.068, "Ni 3d": 1.37, "Rh 4d": 0.74}}, "ground_state": {"method": "r²SCAN", "program": "our DFT code", "energy_above_hull_meV_per_atom": 58, "magnetic_order": "antiferromagnetic", "kind_of_order_is_decided_in_this_method": false}, "notes_on_the_results": {"notes": ["Within 1.5 eV of the Fermi level the density of states, per eV and atom and averaged over about 0.1 eV, is highest (2.68) at −1.25 eV. Within 1.5 eV of the Fermi level it is lowest (0.52) at +0.85 eV.", "The remaining notes are on the crystal's structure and ground state.", "The magnetic order is undecided, since the lowest states are too close to rank with confidence."]}, "run_times": {"this_property": ["Our DFT code, r²SCAN single point with density of states, 2 runs (8 atoms, 10×10×10 k-mesh, 18×18×18 k-mesh for the density of states, spin-polarised): 96 s to 1.7 min each on 16 vCPUs (Intel Xeon).", "Of these, the runs added for the analysis of the shells (methods run: r²SCAN) used 26 vCPU-minutes.", "Of these, the runs added for the analysis of the Fermi level (methods run: r²SCAN) used 27 vCPU-minutes.", "A calculation may also rest on runs that weren't added for it."]}}